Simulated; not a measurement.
{"formula": "Ba4Zr3TiO12", "space_group": "P4/mmm", "property": "core-level shift in X-ray photoemission", "of": {"line": "Zr 3d", "reference": "zirconium, in space group 194"}, "method": {"name": "r²SCAN without spin–orbit coupling, with a core electron taken out of one atom in a supercell of 80 atoms, and the valence electrons relaxed (ΔSCF). Our own script subtracts the reference crystal's result", "program": "VASP 6.6.1, with our DFT code and pydefect 0.10.1 for a charged supercell's images", "known_error": "In our tests on 16 lines of oxides with a gap, 11 shifts were 0.4 to 1.5 eV above the measured ones, by 1.1 on average, and the others, which were Ti's and those of the narrow-gap Bi₂O₂Se, were up to 0.8 below them."}, "notes": ["The hole leaves the supercell charged. The screening part includes a correction of +0.33 eV for its periodic images, with the electrons' permittivity of 4.8 that our DFT code gives in r²SCAN.", "Counted from the valence band's top, as the known error's measurements of such crystals are too, a shift tells as much of that top as of the atom's charge. Counted from the Fermi level, as most spectra are, the line would lie higher by up to that top's real distance from the conduction band. The top is r²SCAN's, whose error differs between kinds of state, so a small shift between two crystals with unlike tops may be the functional's.", "The sites of Zr are numbered as the structure lists them, and a value without a site is the mean over its atoms.", "A positive shift is a higher binding energy than the reference's. The initial-state part is from the level's depth in the ground state, and the screening part is positive where the hole is screened less well than in the reference. Satellites, vibrations and surfaces are left out.", "The level's depth is from the crystal's own cell, and the screening part from two runs of the supercell with the same settings, with the hole and without. There the hole's atom is a species of its own, and the others may have softer PAW files.", "The reference was calculated at its measured structure.", "The remaining notes are on the crystal's structure and ground state.", "The gap in r²SCAN is typically 20 to 30% too narrow, by our tests."], "values": {"binding_energy_from_the_valence_band_top_eV": 179.11, "binding_energy_shift_eV": 0.31, "initial_state_part_eV": -1.85, "screening_part_eV": 2.16, "binding_energy_from_the_valence_band_top_by_site_eV": {"Zr1": 179.12, "Zr2": 179.11}, "binding_energy_shift_by_site_eV": {"Zr1": 0.32, "Zr2": 0.31}, "initial_state_part_by_site_eV": {"Zr1": -1.87, "Zr2": -1.84}, "screening_part_by_site_eV": {"Zr1": 2.19, "Zr2": 2.15}, "counted_from": "the valence band's top", "reference_counted_from": "the Fermi level"}, "structure": {"cell": {"a": 4.165, "c": 16.566}, "sites": [["Ba", "2g", 0, 0, 0.1278], ["Ba", "2g", 0, 0, 0.3831], ["Zr", "1c", 0.5, 0.5, 0], ["Zr", "2h", 0.5, 0.5, 0.2546], ["Ti", "1d", 0.5, 0.5, 0.5], ["O", "2e", 0, 0.5, 0.5], ["O", "2f", 0, 0.5, 0], ["O", "2h", 0.5, 0.5, 0.1276], ["O", "2h", 0.5, 0.5, 0.3836], ["O", "4i", 0, 0.5, 0.2544]], "relaxed_in": "r²SCAN", "starting_structure": "a calculated one from the Materials Project"}, "ground_state": {"method": "r²SCAN", "program": "our DFT code", "energy_above_hull_meV_per_atom": 12, "magnetic_order": "none"}, "run_times": {"this_property": ["Our DFT code, r²SCAN DFPT permittivity and Born charges with their ground state (20 atoms, 64 k-points, further k-points of its own for the field's response): 25 s on 16 vCPUs (AMD EPYC).", "pydefect, image-charge correction: 1 s on 4 vCPUs (Intel Xeon).", "Its runs, timed or not, include those on its reference."]}}